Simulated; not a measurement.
{"formula": "Ti6PtBi", "space_group": "Pm-3", "property": "electric field gradients and quadrupole couplings", "method": {"name": "r²SCAN", "program": "dft", "known_error": "In our tests on 74 crystals, none a known magnet or with a U, 83 quadrupole couplings lay typically 10% from the measured ones, but small ones can be far off, and in four salts with nearly degenerate d orbitals Fe's Mössbauer splittings were mostly 1.6 to 3 times too large."}, "notes": ["The gradients are for atoms at rest. Vzz is the tensor's principal value of largest size. A coupling is the size of eQVzz/h, for the isotope's tabulated quadrupole moment Q (Stone, IAEA, INDC(NDS)-0833, 2021).", "Spin–orbit coupling is left out, which can move the gradients at and beside Pt and Bi. In our tests it moved some heavy elements' by next to nothing, and Bi's in Bi₂Se₃ by over half."], "caution": "The crystal's structure or ground state is in some doubt; see the notes after the results.", "values": {"sites": {"Ti": {"Vzz_1e21_V_per_m2": -4.1, "asymmetry": 0.02, "Vzz_axis": "along ⟨100⟩", "isotope": "49Ti", "quadrupole_coupling_size_MHz": 24.5, "highest_NQR_line_MHz": 5.24}, "Pt": {"Vzz_1e21_V_per_m2": null}, "Bi": {"Vzz_1e21_V_per_m2": null}}}, "structure": {"cell": {"a": 5.15}, "sites": [["Ti", "6f", 0.2372, 0, 0.5], ["Pt", "1a", 0, 0, 0], ["Bi", "1b", 0.5, 0.5, 0.5]], "relaxed_in": "r²SCAN", "starting_structure": "a calculated one from the Open Quantum Materials Database"}, "ground_state": {"method": "r²SCAN", "program": "dft", "energy_above_hull_meV_per_atom": 22, "magnetic_order": "antiferromagnetic", "kind_of_order_is_decided_in_this_method": false}, "notes_on_the_results": {"notes": ["In 10²¹ V/m², Vzz comes out as −0.13 (asymmetry 0.24) at Pt and +0.62 (asymmetry 0.73) at Bi. That isn't given as a value, since this run lacks the harder PAW data that we use for that element.", "Among the atoms of Ti, Vzz lies along 3 different directions.", "The gradients are those of the magnetic state, whose order, uneven filling of the orbitals or slight distortion can give a site a gradient or an asymmetry that the structure's symmetry forbids. Where it makes a site's atoms differ, the largest is given. Vzz runs from −4.10 to −3.87 at Ti. An NQR line leaves out the hyperfine field of that order, which would split it.", "The remaining notes are on the crystal's structure and ground state.", "The magnetic order is undecided, since the lowest states are too close to rank with confidence. Only some starts reach its moments, and DFT often gives such a metal moments that the real one lacks, so this one's may not be real."]}, "run_times": {"this_property": ["r²SCAN single point with electric field gradients, 2 runs (16 atoms, spin-polarised): 45 s (320 k-points) and 89 s (700 k-points) on 16 vCPUs (AMD EPYC)."]}}